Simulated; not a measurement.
{"formula": "Ba2ScGaS5", "space_group": "Cmc2_1", "property": "band gap under pressure", "method": {"name": "r²SCAN+rVV10, from cells of slightly less and more volume with the shape and atoms relaxed, at 0 K", "program": "dft", "known_error": "In our tests of r²SCAN on nine mostly stiff crystals without moments, the gap's dE/d ln V was on average 1.0 eV from the measured one and its dE/dP 7 meV per GPa, though a soft crystal's error per GPa can be many times that."}, "notes": ["The remaining notes are on the crystal's structure and ground state.", "The gap in r²SCAN+rVV10 is typically 20 to 30% too narrow, by our tests."], "caution": "Some of these results are doubtful; see the notes after them.", "structure": {"cell": {"a": 3.939, "b": 17.882, "c": 12.702}, "sites": [["Ba", "4a", 0, 0.1199, 0], ["Ba", "4a", 0, 0.1321, 0.3676], ["Sc", "4a", 0, 0.2083, 0.662], ["Ga", "4a", 0, 0.4392, 0.2514], ["S", "4a", 0, 0.0513, 0.6503], ["S", "4a", 0, 0.2945, 0.0319], ["S", "4a", 0, 0.3141, 0.304], ["S", "4a", 0, 0.3449, 0.6809], ["S", "4a", 0, 0.5002, 0.4036]], "relaxed_in": "r²SCAN+rVV10", "starting_structure": "a calculated one from the Alexandria database"}, "values": {"gap_slope_with_pressure_meV_per_GPa": null, "gap_slope_with_log_volume_eV": null, "least_direct_gap_slope_with_log_volume_eV": null, "hydrostatic_bulk_modulus_GPa": 48.9}, "ground_state": {"method": "r²SCAN+rVV10", "program": "dft", "energy_above_hull_meV_per_atom": 17, "band_gap_eV": 2.19, "magnetic_order": "none"}, "notes_on_the_results": {"notes": ["With 2% less and more volume (steps of 0.02 in ln V), and the shape and atoms relaxed, the pressure changes by +1.02 and −0.93 GPa, which is a bulk modulus of 48.9 GPa. Each 1% of volume changes a by 0.23%, b by 0.44% and c by 0.33%.", "The r²SCAN+rVV10 gap changes by −51 meV when squeezed and by +33 meV when stretched. Those make no single slope. The squeezed side alone gives a dE/d ln V of 2.53 eV and the stretched side 1.67, and neither counts as a result.", "The least direct gap changes by −14 meV when squeezed and by +1 meV when stretched. Those make no single slope. The squeezed side alone gives a dE/d ln V of 0.71 eV and the stretched side 0.03, and neither counts as a result."]}, "run_times": {"this_property": ["r²SCAN+rVV10 relaxation in a fixed cell, 8 runs (18 atoms, 120 k-points): from 31 s (4 steps) to 61 s (7 steps) on 16 vCPUs (AMD EPYC), summing to 5.8 min.", "r²SCAN+rVV10 single point with band energies, 3 runs (18 atoms, bands at 54 k-points): from 18 s (20 k-points) to 22 s (24 k-points) on 16 vCPUs (AMD EPYC), summing to 59 s.", "Together these used 1.8 vCPU-hours."]}}